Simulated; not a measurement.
{"material": "amorphous SiO₂/largely crystalline HfO₂ with an oxide layer of U, at 3.6×10¹⁴ cations/cm²", "family": "thinner and thicker dipole layers between amorphous silica and largely crystalline hafnia", "design": {"dopant": "U", "codopant": null, "share": 50, "cations": 4}, "added_cations_1e14_per_cm2": {"U": 3.63}, "method": "Learned potentials made this structure. NEP89 quenched the two films, and PET-MAD relaxed them, and then, with every mass set to 25 u, melted the middle of the stack at 5000 K, held it at 3200 K for 4.5 ps, cooled it to 1400 K in 9 ps and then to 100 K, and relaxed it. r²SCAN at 500 eV (PAW, Γ point, dipole correction) then relaxed it for up to 12 steps, towards 0.12 eV/Å. Atoms tagged 0 stayed where the potentials put them, and those tagged 2 moved as one body. The undoped stacks' and crystalline oxides' values were calculated beforehand in the DFT code, with the same PAW files. A threshold shift is the vacuum step of a blank, which is the same stack with a layer of HfO₂, less this stack's. The blank's layer has as many cations as this one. What HSE06 adds to the blank is taken from a blank with eight. No cell was tested for whether bonds still join the silica to the hafnia.", "check_against_measurements": "At this dose the method failed its check. With La, Al and Y, mean shifts from the blank were 0.165 V off, where predicting no shift gives 0.166, though the three came out in the measured order. From the stack with no layer, which wasn't the check's zero, they were 0.05 V off. The measured values were interpolated or scaled from other doses, and the other elements and quantities are unchecked at this one. No measured shift was compared for U.", "limits": "There is no silicon channel, gate metal or fixed charge, and the layer was put at the interface by hand. The potentials have no explicit long-range electrostatics. PET-MAD's energies favour large dipoles more than r²SCAN's do, so it probably exaggerates differences between layers. The slab's free faces can set its gap. The melt's height is fixed by an assumed volume for each oxide, which the added thickness mostly repeats.", "note": "This is one small glass. Its step scatters from glass to glass by 0.6 to 1.2 V, depending on the layer, so only the mean of many is a prediction. A state's shares are as the DFT code divides it among the atoms, and another division would give other shares.", "zero_of_the_shifts": "The blank only adds HfO₂ to HfO₂, which should shift nothing, yet its vacuum step lies 0.21 ± 0.05 V from that of the stack with no layer, for an unknown cause. So the zero of these shifts is unsure by about that much, and those from the blank were mostly more negative than the measured ones.", "threshold_shift_of_all_cells_V": {"mean": -0.295, "standard_error": 0.068, "cells": 122, "mean_from_the_stack_with_no_layer": -0.094}, "r2SCAN": {"vacuum_step_hafnia_less_silica_eV": -1.163, "slab_gap_eV": 1.31, "highest_filled_state_shares": {"O": 0.94, "Si": 0.0, "Hf": 0.06, "U": 0.0}, "lowest_empty_state_shares": {"O": 0.11, "Si": 0.0, "Hf": 0.01, "U": 0.88}, "threshold_shift_V": -0.436, "largest_force_left_eV_per_angstrom": 0.093, "dopants": {"U": {"effective_coordination_number": 5.45, "oxygen_bond_angstrom": 2.072, "share_of_its_oxygens_on_Si": 0.09, "share_of_its_oxygens_on_Hf": 0.91}}, "Si_O_Si_bridges": 44, "oxygens_on_one_Si": 8, "O_O_bonds": 0}, "structure_from_the_learned_potentials": {"cell_angstrom": [10.5, 10.5, 29.0], "elements": "O O Si O O Si O Si Si O O O Si O O O O O O O O O O Si O O O O O Si Si O Si Si O O O O Si O O O O Si Si O Si Si Si O O Si Si O Si O O O Si O O O Si O Si O O Si O O O Si O O Hf O O O Hf O Hf O O O O O O Hf O O Hf O O O O O Hf O Hf O Hf O Hf O Hf Hf O Hf Hf Hf O Hf O O Hf O O Hf O Hf O Hf O O O O O O O O Hf Hf O Hf O O O O Hf O Hf O O O O O U O O O U U U O O O O O O O", "tags": "1011100100000111101111000110011001011110001000101000001011010010000110101212212112111221121111211222112222122221212121221122122111121112222112121111111111111111", "positions_angstrom": [[6.681, 10.106, 10.795], [4.267, 9.809, 8.994], [3.206, 1.223, 12.142], [1.638, 6.373, 14.48], [8.049, 3.159, 14.189], [1.011, 0.326, 6.947], [6.202, 9.382, 7.074], [8.772, 4.106, 13.158], [4.406, 6.244, 7.416], [1.91, 1.123, 5.846], [3.037, 5.492, 7.806], [6.726, 3.792, 5.386], [10.164, 8.204, 6.834], [1.176, 6.574, 10.064], [8.007, 5.576, 12.856], [3.115, 9.698, 18.036], [10.241, 4.56, 13.706], [7.624, 4.59, 7.804], [2.662, 8.654, 10.404], [8.907, 3.513, 11.626], [3.096, 1.168, 15.875], [2.629, 0.764, 10.654], [8.337, 10.475, 8.064], [10.288, 6.881, 9.376], [7.386, 8.302, 9.113], [2.003, 4.098, 9.611], [5.34, 2.864, 14.592], [5.408, 3.419, 7.668], [9.9, 5.67, 8.37], [3.764, 7.658, 11.11], [6.293, 0.466, 12.11], [10.489, 1.35, 7.652], [3.357, 1.663, 6.372], [2.102, 5.384, 10.606], [8.288, 2.269, 6.733], [1.65, 5.153, 12.154], [3.551, 6.087, 10.702], [6.658, 3.839, 10.101], [6.764, 8.524, 10.606], [9.252, 4.658, 5.882], [2.946, 2.609, 7.653], [0.332, 9.541, 6.221], [4.684, 0.543, 12.265], [2.288, 4.052, 7.982], [7.985, 3.82, 6.414], [8.599, 2.178, 9.368], [7.81, 2.804, 10.667], [4.647, 9.438, 7.453], [2.773, 10.051, 9.575], [0.233, 6.815, 6.199], [1.908, 10.267, 8.171], [6.268, 4.406, 8.657], [8.918, 1.454, 7.971], [4.84, 5.424, 6.05], [2.07, 0.332, 14.949], [10.433, 8.205, 8.448], [3.552, 7.847, 12.686], [3.362, 2.822, 12.323], [7.622, 9.087, 7.728], [9.144, 6.661, 10.486], [4.16, 0.255, 6.6], [5.475, 5.844, 8.624], [0.671, 5.812, 13.286], [4.175, 7.852, 7.206], [10.364, 5.351, 6.838], [8.543, 8.26, 6.675], [1.026, 4.237, 6.98], [8.734, 6.808, 12.041], [4.64, 5.71, 14.314], [4.233, 2.712, 5.456], [6.969, 1.874, 11.685], [5.255, 3.833, 6.071], [8.503, 2.518, 17.161], [6.712, 0.799, 23.554], [6.294, 2.712, 19.439], [6.715, 4.299, 23.563], [1.461, 0.797, 23.554], [6.892, 10.251, 13.428], [2.756, 9.54, 23.185], [10.428, 4.573, 16.537], [6.959, 5.978, 19.412], [9.482, 2.547, 21.794], [2.234, 0.723, 13.358], [8.712, 5.964, 18.184], [6.837, 4.552, 16.134], [9.153, 7.799, 23.606], [6.76, 6.046, 21.602], [6.929, 2.333, 15.705], [5.789, 0.532, 15.851], [6.757, 9.549, 21.596], [1.654, 2.579, 19.461], [8.192, 0.67, 19.128], [10.175, 7.022, 12.8], [8.04, 7.856, 19.638], [6.761, 2.556, 21.6], [5.358, 8.158, 15.168], [9.504, 4.009, 18.232], [1.509, 6.043, 21.602], [2.759, 2.543, 23.188], [6.713, 7.8, 23.555], [9.619, 7.803, 18.208], [8.29, 9.238, 17.37], [8.008, 9.546, 23.18], [4.229, 9.542, 21.794], [0.095, 0.797, 22.08], [8.009, 2.545, 23.184], [5.579, 7.872, 19.928], [8.009, 6.046, 23.187], [2.757, 6.041, 23.189], [0.094, 7.796, 22.081], [3.902, 7.793, 23.612], [4.268, 0.805, 17.394], [3.907, 4.292, 23.614], [0.554, 0.587, 15.53], [5.343, 7.794, 22.084], [5.301, 7.889, 10.708], [4.231, 6.044, 21.801], [3.882, 3.838, 13.965], [1.46, 7.793, 23.557], [0.098, 4.296, 22.084], [2.618, 3.94, 15.457], [1.63, 9.369, 19.481], [9.153, 0.794, 23.605], [9.48, 9.547, 21.788], [7.786, 7.55, 15.375], [3.901, 0.788, 23.607], [1.511, 2.553, 21.601], [5.919, 6.562, 17.773], [0.111, 4.017, 19.9], [0.789, 0.757, 19.976], [4.2, 7.924, 18.276], [5.348, 4.296, 22.088], [7.8, 4.011, 19.36], [6.985, 9.605, 15.282], [5.432, 4.415, 19.944], [4.233, 2.546, 21.8], [1.507, 9.544, 21.598], [9.156, 4.294, 23.608], [5.342, 0.794, 22.082], [3.37, 1.852, 18.851], [3.386, 7.63, 14.606], [1.464, 4.296, 23.562], [2.857, 7.757, 19.615], [9.481, 6.046, 21.798], [5.794, 2.346, 17.564], [8.33, 0.634, 15.553], [6.985, 9.613, 19.377], [0.744, 6.933, 17.367], [2.166, 4.341, 18.27], [0.357, 2.249, 17.902], [6.326, 6.273, 15.578], [1.754, 5.367, 16.644], [9.695, 0.714, 17.154], [7.63, 7.974, 11.892], [2.464, 9.257, 15.055], [5.664, 0.755, 19.958], [5.577, 9.518, 17.876], [0.29, 9.613, 17.844], [0.141, 8.036, 19.901], [3.466, 6.827, 16.631]]}, "structure_after_r2SCAN": {"cell_angstrom": [10.5, 10.5, 29.0], "elements": "O O Si O O Si O Si Si O O O Si O O O O O O O O O O Si O O O O O Si Si O Si Si O O O O Si O O O O Si Si O Si Si Si O O Si Si O Si O O O Si O O O Si O Si O O Si O O O Si O O Hf O O O Hf O Hf O O O O O O Hf O O Hf O O O O O Hf O Hf O Hf O Hf O Hf Hf O Hf Hf Hf O Hf O O Hf O O Hf O Hf O Hf O O O O O O O O Hf Hf O Hf O O O O Hf O Hf O O O O O U O O O U U U O O O O O O O", "tags": "1011100100000111101111000110011001011110001000101000001011010010000110101212212112111221121111211222112222122221212121221122122111121112222112121111111111111111", "positions_angstrom": [[6.562, 10.153, 10.733], [4.267, 9.809, 8.994], [3.218, 1.395, 11.985], [1.554, 6.623, 14.37], [8.033, 3.264, 14.021], [1.011, 0.326, 6.947], [6.202, 9.382, 7.074], [8.757, 4.238, 13.034], [4.406, 6.244, 7.416], [1.91, 1.123, 5.846], [3.037, 5.492, 7.806], [6.726, 3.792, 5.386], [10.164, 8.204, 6.834], [1.128, 6.534, 10.132], [7.96, 5.696, 12.8], [3.101, 9.993, 17.787], [10.211, 4.69, 13.603], [7.624, 4.59, 7.804], [2.604, 8.608, 10.258], [8.909, 3.643, 11.521], [2.92, 1.466, 15.738], [2.629, 0.773, 10.581], [8.337, 10.475, 8.064], [10.288, 6.881, 9.376], [7.386, 8.302, 9.113], [1.984, 4.089, 9.609], [5.252, 3.26, 14.319], [5.408, 3.419, 7.668], [9.9, 5.67, 8.37], [3.725, 7.679, 11.007], [6.27, 0.515, 12.071], [10.489, 1.35, 7.652], [3.357, 1.663, 6.372], [2.105, 5.36, 10.606], [8.288, 2.269, 6.733], [1.734, 5.2, 12.208], [3.546, 6.083, 10.682], [6.628, 3.829, 10.101], [6.713, 8.576, 10.563], [9.252, 4.658, 5.882], [2.946, 2.609, 7.653], [0.332, 9.541, 6.221], [4.671, 0.71, 12.234], [2.288, 4.052, 7.982], [7.985, 3.82, 6.414], [8.599, 2.178, 9.368], [7.818, 2.829, 10.641], [4.647, 9.438, 7.453], [2.767, 10.05, 9.535], [0.233, 6.815, 6.199], [1.908, 10.267, 8.171], [6.268, 4.406, 8.657], [8.918, 1.454, 7.971], [4.84, 5.424, 6.05], [1.945, 0.638, 14.757], [10.433, 8.205, 8.448], [3.45, 8.008, 12.546], [3.392, 2.998, 12.004], [7.622, 9.087, 7.728], [9.092, 6.693, 10.434], [4.16, 0.255, 6.6], [5.475, 5.844, 8.624], [0.643, 5.937, 13.204], [4.175, 7.852, 7.206], [10.364, 5.351, 6.838], [8.543, 8.26, 6.675], [1.026, 4.237, 6.98], [8.696, 6.914, 11.971], [4.519, 5.988, 14.089], [4.233, 2.712, 5.456], [7.056, 1.876, 11.686], [5.255, 3.833, 6.071], [8.421, 2.766, 16.916], [6.658, 1.124, 23.25], [6.068, 3.056, 19.168], [6.661, 4.623, 23.26], [1.407, 1.121, 23.25], [6.824, 10.261, 13.38], [2.702, 9.864, 22.881], [10.419, 4.831, 16.334], [6.894, 6.262, 19.126], [9.428, 2.871, 21.491], [2.185, 1.042, 13.196], [8.667, 6.231, 17.958], [6.884, 4.845, 15.859], [9.1, 8.123, 23.302], [6.706, 6.37, 21.298], [6.787, 2.616, 15.455], [5.612, 0.88, 15.54], [6.703, 9.873, 21.293], [1.613, 2.876, 19.185], [8.214, 0.896, 18.865], [10.154, 7.131, 12.693], [7.998, 8.145, 19.366], [6.707, 2.88, 21.296], [5.233, 8.358, 15.002], [9.394, 4.281, 17.973], [1.455, 6.367, 21.298], [2.705, 2.867, 22.884], [6.659, 8.124, 23.251], [9.592, 8.058, 17.927], [8.219, 9.501, 17.138], [7.954, 9.87, 22.876], [4.175, 9.866, 21.491], [0.041, 1.121, 21.776], [7.955, 2.869, 22.88], [5.541, 8.216, 19.604], [7.955, 6.37, 22.883], [2.704, 6.365, 22.886], [0.04, 8.12, 21.777], [3.848, 8.117, 23.308], [4.209, 1.101, 17.142], [3.853, 4.616, 23.31], [0.406, 0.908, 15.242], [5.289, 8.118, 21.78], [5.275, 7.882, 10.663], [4.177, 6.368, 21.497], [3.743, 4.125, 13.632], [1.407, 8.117, 23.253], [0.044, 4.621, 21.781], [2.505, 4.186, 15.134], [1.579, 9.672, 19.194], [9.1, 1.118, 23.302], [9.426, 9.871, 21.485], [7.673, 7.772, 15.226], [3.848, 1.112, 23.304], [1.457, 2.877, 21.297], [5.857, 6.804, 17.476], [0.043, 4.31, 19.582], [0.73, 1.055, 19.655], [4.148, 8.212, 17.998], [5.294, 4.62, 21.784], [7.635, 4.268, 19.019], [6.829, 9.824, 15.307], [5.307, 4.799, 19.647], [4.18, 2.87, 21.497], [1.453, 9.868, 21.294], [9.103, 4.618, 23.304], [5.289, 1.118, 21.778], [3.378, 2.168, 18.656], [3.233, 7.922, 14.448], [1.41, 4.62, 23.259], [2.814, 8.06, 19.338], [9.428, 6.37, 21.494], [5.694, 2.693, 17.276], [8.182, 0.868, 15.402], [6.958, 9.891, 19.088], [0.695, 7.19, 17.112], [2.242, 4.584, 18.071], [0.304, 2.53, 17.61], [6.2, 6.503, 15.281], [1.74, 5.585, 16.462], [9.616, 1.014, 16.902], [7.603, 8.076, 11.845], [2.322, 9.558, 14.869], [5.634, 1.018, 19.6], [5.59, 9.766, 17.452], [0.239, 9.891, 17.528], [0.095, 8.345, 19.6], [3.387, 7.063, 16.415]]}, "run_times": ["melt and quench of 2 cells with the learned potential PET-MAD, 64 runs (160 atoms): 1,976 to 4,891 s each on 4 vCPUs (AMD EPYC, Intel Xeon).", "r²SCAN relaxation, 128 runs (160 atoms): 357 to 4,882 s each on 16 vCPUs (AMD EPYC, Intel Xeon).", "HSE06 single point, 4 runs (160 atoms): 571 to 777 s each on 16 vCPUs (AMD EPYC)."]}